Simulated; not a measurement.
{"formula": "AgCu2PS4", "space_group": "Pmn2_1", "property": "electronic permittivity and Born charges", "method": {"name": "HSE06 perturbation theory, with the ions held, on the structure from r²SCAN", "program": "dft", "known_error": "In our tests of HSE06 on 19 crystals without moments, the electronic permittivity was typically 2% from the measured one, and at worst 35% too low."}, "notes": ["The indices and the reflectance, at normal incidence, hold well below the gap and above the vibrations, and the polarisability is by Clausius and Mossotti's relation. A single permittivity is a mean over directions, and the single index and the reflectance follow from the mean electronic permittivity. The principal indices are listed lowest first, and the birefringence is their spread.", "Tensors have x along a and y in the plane of a and b, and a Born tensor is that of the atom at its site's listed position, with a row for each direction of the field. An element's sites are numbered in the structure's order.", "The structure's stability wasn't tested in HSE06.", "The remaining notes are on the crystal's structure and ground state.", "r²SCAN puts Cu's and Ag's filled d levels too high, so such a compound's gap is typically 0.6 to 1.1 eV too narrow, and can close."], "values": {"electronic_permittivity": 6.7, "refractive_index": 2.59, "principal_refractive_indices": [2.566, 2.575, 2.624], "birefringence": 0.058, "reflectance_below_the_gap": 0.196, "electronic_polarisability_Å3_per_formula_unit": 23.1, "electronic_permittivity_tensor": [[6.58, 0, 0], [0, 6.63, 0], [0, 0, 6.89]], "born_charges_e": [{"site": "Ag", "mean": 1.04, "tensor": [[1.22, 0, 0], [0, 0.86, 0.01], [0, -0.1, 1.04]]}, {"site": "Cu", "mean": 0.76, "tensor": [[0.71, 0.08, 0.07], [-0.02, 0.82, 0.01], [-0.08, 0.03, 0.76]]}, {"site": "P", "mean": 2.84, "tensor": [[2.83, 0, 0], [0, 2.67, -0.03], [0, 0.11, 3.04]]}, {"site": "S1", "mean": -1.35, "tensor": [[-0.77, 0, 0], [0, -2.02, -0.41], [0, -0.31, -1.26]]}, {"site": "S2", "mean": -1.34, "tensor": [[-0.75, 0, 0], [0, -1.04, -0.13], [0, 0.01, -2.23]]}, {"site": "S3", "mean": -1.36, "tensor": [[-1.97, 0.41, -0.32], [0.35, -1.05, 0.18], [-0.31, 0.12, -1.05]]}]}, "structure": {"cell": {"a": 7.633, "b": 6.267, "c": 6.176}, "sites": [["Ag", "2a", 0, 0.1486, 0], ["Cu", "4b", 0.2486, 0.3187, 0.5009], ["P", "2a", 0, 0.8129, 0.5085], ["S", "2a", 0, 0.1343, 0.5937], ["S", "2a", 0, 0.779, 0.174], ["S", "4b", 0.2204, 0.6622, 0.6333]], "relaxed_in": "r²SCAN", "starting_structure": "a calculated one from the Materials Project"}, "ground_state": {"method": "r²SCAN", "program": "dft", "energy_above_hull_meV_per_atom": 0, "magnetic_order": "none"}, "notes_on_the_results": {"notes": ["The field's k-mesh was a little too coarse. So the response is corrected by two thirds of the change that r²SCAN shows from that mesh to a converged one, since HSE06's electronic permittivity changed by about that share in our tests. Uncorrected, its mean is 6.55."]}, "run_times": {"this_property": ["HSE06 single point (16 atoms, 3×3×3 k-mesh): 77 s on 16 vCPUs (Intel Xeon).", "HSE06 DFPT permittivity and Born charges with their ground state (16 atoms, 3×3×3 k-mesh): 9.1 min on 16 vCPUs (AMD EPYC).", "r²SCAN DFPT permittivity and Born charges with their ground state, 2 runs (16 atoms): 61 s (3×3×3 k-mesh) and 8.9 min (54 k-points, 360-point k-mesh for the field's response in a reduced basis) on 16 vCPUs.", "Together these used 5.4 vCPU-hours."]}}